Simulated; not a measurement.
{"formula": "Ba3SrMg8", "space_group": "P3m1", "property": "relaxed structure and formation energy", "method": {"name": "r²SCAN", "program": "dft", "known_error": "On alloys and other crystals with few anions or none in our tests, it missed measured formation enthalpies by 0.05 eV per atom and volumes by 1.5% on average. Its competing phases and elements may have used any of our builds. Put on one zero, their energies agreed within 0.13 meV per atom in nine of ten, but about one magnetic run in fifty ended in another state."}, "notes": ["A learned potential took the relaxation's first steps, and DFT finished it. No distortion of lower symmetry was looked for, except any that an order of spins or orbitals brings, so the crystal may be unstable against one.", "The hull is built from a list of measured and predicted phases of these elements, in the same method. Most of those were relaxed by a learned potential and then loosely by DFT, which in a few left the potential's cell as it was.", "The states at the Fermi level are averaged over about 0.1 eV.", "A label such as Ba1 counts that element's sites, in the structure's order.", "The formation energy is relative to bcc Ba, fcc Sr (ferromagnetic in r²SCAN, unlike the real metal; the moments lower that metal by about 8 meV per Sr atom) and hcp Mg."], "caution": "Some of these results are doubtful; see the notes after them.", "values": {"formation_energy_eV_per_atom": -0.097, "energy_above_hull_meV_per_atom": 3, "cohesive_energy_eV_per_atom": 1.9, "band_gap_eV": 0.0, "states_at_fermi_level_per_eV_per_atom": 0.8, "unenhanced_sommerfeld_coefficient_mJ_per_K2_per_mol_of_atoms": 1.89, "density_g_per_cm3": 2.88, "volume_Å3_per_atom": 33.32, "magnetic_order": "none", "dimensions_of_bonding": 3, "is_polar": true, "nearest_neighbours_Å": {"Mg–Mg": 3.2, "Ba–Mg": 3.77, "Sr–Mg": 3.77}, "neighbours": {"Ba1": "12 Mg (3 at 3.77 and 9 at 3.87 Å), 3 Sr at 4.01 Å and 1 Ba at 4.09 Å", "Ba2": "12 Mg (3 at 3.79, 3 at 3.86 and 6 at 3.91 Å) and 4 Ba (3 at 4.00 and 1 at 4.09 Å)", "Ba3": "12 Mg (3 at 3.82, 3 at 3.87 and 6 at 3.89 Å), 3 Ba at 4.00 Å and 1 Sr at 4.04 Å", "Sr": "12 Mg (3 at 3.77 and 9 at 3.87 Å) and 4 Ba (3 at 4.01 and 1 at 4.04 Å)", "Mg1": "6 Mg (3 at 3.24 and 3 at 3.25 Å) and 6 Ba (3 at 3.86 and 3 at 3.87 Å) [icosahedron]", "Mg2": "6 Mg at 3.20 Å, 3 Ba at 3.87 Å and 3 Sr at 3.87 Å [icosahedron]", "Mg3": "6 Mg at 3.20 to 3.40 Å, 1 Sr at 3.77 Å and 5 Ba (1 at 3.82, 2 at 3.87 and 2 at 3.91 Å) [icosahedron]", "Mg4": "6 Mg (3 at 3.20, 1 at 3.25 and 2 at 3.42 Å), 4 Ba (1 at 3.77, 1 at 3.79 and 2 at 3.89 Å) and 2 Sr at 3.87 Å [icosahedron]"}, "lowest_mixture_of_other_formulas": [{"formula": "BaMg2", "space_group": "P6_3/mmc", "share_of_atoms": 0.75, "formation_energy_eV_per_atom": -0.097, "structure_is_from": "the Materials Project"}, {"formula": "SrMg2", "space_group": "P6_3/mmc", "share_of_atoms": 0.25, "formation_energy_eV_per_atom": -0.111, "structure_is_from": "the Materials Project"}], "energy_above_that_mixture_meV_per_atom": 3}, "structure": {"cell": {"a": 6.619, "c": 10.536}, "sites": [["Ba", "1a", 0, 0, 0], ["Ba", "1a", 0, 0, 0.3883], ["Ba", "1b", "1/3", "2/3", 0.5016], ["Sr", "1b", "1/3", "2/3", 0.8853], ["Mg", "1c", "2/3", "1/3", 0.4423], ["Mg", "1c", "2/3", "1/3", 0.9438], ["Mg", "3d", 0.5044, 0.4956, 0.1909], ["Mg", "3d", 0.8279, 0.1721, 0.6955]], "relaxed_in": "r²SCAN", "before_relaxation": {"source": "a guess, made by putting other elements into another crystal's structure, and relaxing or resizing it with learned potentials", "space_group": "P3m1", "cell": {"a": 6.637, "c": 10.687}, "sites": [["Ba", "1a", 0, 0, 0], ["Ba", "1a", 0, 0, 0.3849], ["Ba", "1b", "1/3", "2/3", 0.5056], ["Sr", "1b", "1/3", "2/3", 0.8855], ["Mg", "1c", "2/3", "1/3", 0.4437], ["Mg", "1c", "2/3", "1/3", 0.9433], ["Mg", "3d", 0.5033, 0.4967, 0.192], ["Mg", "3d", 0.8288, 0.1712, 0.6964]]}}, "notes_on_the_results": {"notes": ["Learned potentials relaxed some other structures of this formula and put them higher, and DFT didn't calculate them, so one may still be lower. The nearest is in space group R3m, and is estimated to lie about 5 meV per atom higher.", "The relaxed crystal is itself among the listed phases, one built by analogy with a form of Li₈Ba₃Sr.", "No lower state came from starting with parallel or opposed spins."]}, "run_times": {"relaxation_and_ground_state": ["The learned potential PET-MAD, first guess at the structure, which DFT may not use (12 atoms): 12 s on 4 vCPUs (AMD EPYC).", "r²SCAN single point, 7 runs (12 atoms): from 19 s (108 k-points, light settings) to 34 s (108 k-points, spin-polarised, light settings) on 4 vCPUs (AMD EPYC), summing to 3.3 min.", "r²SCAN single point, 3 runs: from 10 s (12 atoms, 288 k-points) to 23 s (24 atoms, 54 k-points, spin-polarised, light settings) on 16 vCPUs (AMD EPYC), summing to 50 s.", "r²SCAN relaxation (12 atoms, 144 k-points, 4 steps): 15 s on 16 vCPUs (AMD EPYC).", "r²SCAN single point with band energies (12 atoms, 144 k-points, bands at 103 k-points): 22 s on 16 vCPUs (AMD EPYC).", "Together these used 37 vCPU-minutes."]}}